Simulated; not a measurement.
{"formula": "CsI", "space_group": "Pm-3m", "property": "the electronic and static permittivities, Born charges and optical vibrations at Γ", "method": {"name": "the dielectric response, starting from the crystal as relaxed in HSE06", "program": "our DFT code", "run_in": "HSE06", "as_run": ["Our DFT code calculated the response to a field and the vibrations at Γ by perturbation theory in HSE06, for the relaxed crystal."], "by_quantity": ["birefringence: HSE06, of the electrons alone, at long wavelengths; in size", "refractive index: HSE06, of the electrons alone, at long wavelengths"], "in_general": "Perturbation theory gives the electronic permittivity and, except in most magnets, the Born charges. Where it can't take the ground state's functional, another stands in. Harmonic vibrations give the ions' part. Against measurements, r²SCAN's electronic permittivity was typically 5% off (HSE06's 2%), at worst 31% high or 66% low, and the top frequency 3%. Across 120 crystals, r²SCAN's static permittivity was typically 4% off below 20, and 21% above. Our DFT code gives the electrons' response and force constants. A repeat uses VASP. Our own scripts take slopes where runs give only forces or Berry phases, impose symmetry and sum rules, find the modes, and apply Gonze and Lee's formulas."}, "notes": ["Our DFT code calculated the response to a field and the vibrations at Γ by perturbation theory in HSE06, for the relaxed crystal."], "structure": {"cell": {"a": 4.648}, "sites": [["Cs", "1a", 0, 0, 0], ["I", "1b", 0.5, 0.5, 0.5]], "relaxed_in": "HSE06", "starting_structure": "a measured one from the Crystallography Open Database"}, "values": {"electronic_permittivity": 3.03, "static_permittivity": 8.6, "refractive_index": 1.74, "birefringence": 0, "lowest_optical_vibration_at_Γ_in_cm⁻¹": 48, "highest_vibration_at_Γ_without_the_longitudinal_shift_in_cm⁻¹": 48, "highest_vibration_at_Γ_with_the_longitudinal_shift_in_cm⁻¹": 81}, "notes_on_the_results": {"notes": ["Electronic permittivity ε∞, with the ions held: 3.03. Well below the gap and above the vibrations, the mean gives a refractive index of 1.740.", "Born charges in e, as means over directions: Cs +1.31, I −1.31.", "Static permittivity, with the ions free and the cell held: 8.55. The ions' part comes from the vibration at 48 cm⁻¹, whose kinetic energy is 51% I and 49% Cs.", "Optical vibrations at Γ, without the longitudinal shift, in cm⁻¹: 48* (×3). Those marked * are infrared-active. With the field that a long polar wave brings, the highest frequency in any direction is 81 cm⁻¹."]}, "run_times": {"this_calculation": ["Our DFT code, HSE06 DFPT Γ-point phonons with their ground state (2 atoms, 5×5×5 k-mesh): 33 s on 16 vCPUs (Intel Xeon).", "Our DFT code, HSE06 single point (2 atoms, 32 k-points): 3 s on 16 vCPUs (Intel Xeon).", "Our DFT code, HSE06 DFPT permittivity and Born charges with their ground state (2 atoms, 32 k-points, 32-point k-mesh for the field's response in a reduced basis, 3×3×3 k-mesh for the exact exchange in that response): 48 s on 16 vCPUs (Intel Xeon).", "Together these used 22 vCPU-minutes."]}}